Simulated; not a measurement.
{"formula": "NiSi64", "space_group": "R-3m", "property": "refractive index and optical absorption", "method": {"name": "r²SCAN by independent particles, moved to HSE06's gap, without excitons, local fields, phonons or spin–orbit coupling", "program": "dft", "known_error": "In our tests on 54 crystals with direct gaps over 1.2 eV, it missed the refractive index measured below the gap by 3% on average, while Abbe numbers were about a quarter too high, and absorption near the edge was often only half the measured."}, "notes": ["The onsets share the error of HSE06's gap. In our tests on eight compounds of Cr, Fe, Co or Ni without moments, HSE06's gap was always wider than the measured one, by 0.5 to 2.3 eV, about as much as it lay above plain r²SCAN's.", "The remaining notes are on the crystal's structure and ground state.", "In an intermetallic compound, boride, carbide or silicide of a transition metal, the gap in r²SCAN can be too wide as well as too narrow."], "caution": "Some of these results are doubtful; see the notes after them.", "structure": {"cell": {"a": 15.41, "c": 18.908}, "sites": [["Ni", "3a", 0, 0, 0], ["Si", "6c", 0, 0, 0.1865], ["Si", "6c", 0, 0, 0.3116], ["Si", "18h", 0.0832, 0.9168, 0.3539], ["Si", "18h", 0.0832, 0.9168, 0.4788], ["Si", "18h", 0.0839, 0.9161, 0.8535], ["Si", "18h", 0.0852, 0.9148, 0.978], ["Si", "18h", 0.1664, 0.8336, 0.6439], ["Si", "18h", 0.1665, 0.8335, 0.1473], ["Si", "36i", 0.0003, 0.2502, 0.687], ["Si", "36i", 0.0004, 0.2505, 0.8117]], "relaxed_in": "r²SCAN", "starting_structure": "a calculated one from the Open Quantum Materials Database"}, "values": {"refractive_index_at_long_wavelengths": 3.42, "electronic_permittivity": 11.7, "refractive_index_at_589_nm": 3.92, "refractive_index_at_589_nm_by_polarisation": {"across c": 3.94, "along c": 3.88}, "birefringence_at_long_wavelengths": 0.036, "birefringence_at_589_nm": 0.066, "abbe_number": null, "onset_of_direct_absorption_at_1_per_μm_eV": 1.78, "onset_above_band_gap_eV": 0.89, "onset_of_direct_absorption_at_10_per_μm_eV": 2.83, "direct_absorption_at_589_nm_per_μm": 3.0, "efficiency_of_an_ideal_solar_cell_0.5_μm_thick_by_direct_absorption_percent": 14.9}, "ground_state": {"method": "r²SCAN", "program": "dft", "energy_above_hull_meV_per_atom": 28, "magnetic_order": "none"}, "notes_on_the_results": {"notes": ["Every transition is moved up by 0.36 eV, which makes the least direct gap 0.89 eV, as in HSE06. That is also its band gap. The calculated cell is nearly 32 copies of a smaller one, whose bands it folds together, so the least direct gap here may be an indirect gap of that smaller cell.", "The transition across r²SCAN's least direct gap, at Γ in this cell's folded zone, is forbidden or nearly so: its Kane energy 2|p|²/m is under 0.01 eV. The first transition at that point whose mean Kane energy is 1 eV or more lies 1.87 eV higher.", "Direct absorption that is under 1 per μm, but can still matter in a thick piece, begins at the least direct gap of 0.89 eV.", "Some polarisation reaches 1 per μm at 1.73 eV, and at 1.84 eV all of them do, a spread of 0.11 eV. By axis, it is first reached at 1.73 eV across c and 1.84 eV along c.", "Up to 8 eV, the mean ε₂, smoothed by 0.1 eV, has a peak of 42 at 4.5 eV.", "Light of 589 nm lies above the direct gap, so the index there is the real part of a complex one, which we haven't tested and which can change fast with the wavelength. The mean index rises by 0.3910 from 656 to 486 nm, for an Abbe number of 7.5, which doesn't count, since the crystal absorbs at or near those wavelengths.", "Sunlight (AM1.5G) offers 52.1 mA/cm² above the band gap of 0.89 eV, of which a film 500 nm thick on a mirror, with no reflection at its front, absorbs 27.4. With only the radiative loss of a perfect absorber with that gap, a film's efficiency would be 14.9%."]}, "run_times": {"this_property": ["HSE06 single point with band energies (65 atoms, 4 k-points, bands at 2 k-points): 31 s on 32 vCPUs (AMD EPYC).", "r²SCAN single point with independent-particle optics (65 atoms, 32 k-points, 389 bands, k·p interpolation between the k-points): 88 s on 16 vCPUs (AMD EPYC).", "r²SCAN single point with independent-particle optics (65 atoms, 32 k-points, 1 k-point for the optics, 94 empty bands): 49 s on 16 vCPUs (AMD EPYC).", "Together these used 53 vCPU-minutes."]}}